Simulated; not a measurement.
{"formula": "Ca2Mo3O8", "space_group": "P6_3mc", "property": "electronic permittivity and Born charges", "method": {"name": "HSE06 perturbation theory, with the ions held, on the structure from r²SCAN+U (U = 2.7 eV on Mo), in its magnetic order and averaged over that order's domains", "program": "dft", "known_error": "In our tests of HSE06 on 15 magnetic insulators, beside four in which it gave no value or didn't finish, the electronic permittivity was typically 6% from the measured one, and no crystal's mean error was much over 10%, except in two compounds of Eu, whose values were 20 and 51% too high, but no tested crystal had a moment on a 4d or 5d metal."}, "notes": ["The indices and the reflectance, at normal incidence, hold well below the gap and above the vibrations, and the polarisability is by Clausius and Mossotti's relation. A single permittivity is a mean over directions, and the single index and the reflectance follow from the mean electronic permittivity. The principal indices are listed lowest first, and the birefringence is their spread.", "Tensors have x along a and y in the plane of a and b, and a Born tensor is that of the atom at its site's listed position, with a row for each direction of the field. An element's sites are numbered in the structure's order.", "The structure's stability wasn't tested in HSE06.", "The remaining notes are on the crystal's structure and ground state.", "The gap in r²SCAN+U may be too narrow, but a U on Mo or W can also open a gap in a crystal that is really a metal.", "r²SCAN+U can choose the wrong magnetic order, or give one to a crystal that really has none."], "caution": "The crystal's structure or ground state is in some doubt; see the notes after the results.", "structure": {"cell": {"a": 6.361, "c": 10.209}, "sites": [["Ca", "2b", "1/3", "2/3", 0], ["Ca", "2b", "1/3", "2/3", 0.3851], ["Mo", "6c", 0.1645, 0.8355, 0.6684], ["O", "2a", 0, 0, 0.0657], ["O", "2b", "1/3", "2/3", 0.7774], ["O", "6c", 0.1623, 0.8377, 0.2522], ["O", "6c", 0.4732, 0.5268, 0.5577]], "relaxed_in": "r²SCAN+U (U = 2.7 eV on Mo)", "starting_structure": "a calculated one from the Alexandria database"}, "values": {"electronic_permittivity": 4.51, "refractive_index": 2.12, "principal_refractive_indices": [1.766, 2.282, 2.282], "birefringence": 0.515, "reflectance_below_the_gap": 0.129, "electronic_polarisability_Å3_per_formula_unit": 23.0, "electronic_permittivity_tensor": [[5.21, 0, 0], [0, 5.21, 0], [0, 0, 3.12]], "born_charges_e": [{"site": "Ca1", "mean": 2.51, "tensor": [[2.46, 0, 0], [0, 2.46, 0], [0, 0, 2.62]]}, {"site": "Ca2", "mean": 2.65, "tensor": [[2.26, 0, 0], [0, 2.26, 0], [0, 0, 3.43]]}, {"site": "Mo", "mean": 4.4, "tensor": [[6.0, -0.75, -1.54], [-0.75, 5.13, 0.89], [-0.56, 0.32, 2.07]]}, {"site": "O1", "mean": -1.88, "tensor": [[-2.29, 0, 0], [0, -2.29, 0], [0, 0, -1.05]]}, {"site": "O2", "mean": -2.34, "tensor": [[-2.57, 0, 0], [0, -2.57, 0], [0, 0, -1.88]]}, {"site": "O3", "mean": -2.25, "tensor": [[-2.34, -0.64, -0.52], [-0.64, -3.08, 0.3], [-0.54, 0.31, -1.33]]}, {"site": "O4", "mean": -2.47, "tensor": [[-2.39, -0.73, 0.12], [-0.73, -3.24, -0.07], [0.27, -0.16, -1.77]]}]}, "ground_state": {"method": "r²SCAN+U", "program": "dft", "energy_above_hull_meV_per_atom": 84, "magnetic_order": "antiferromagnetic"}, "notes_on_the_results": {"notes": ["The remaining notes are on the crystal's structure and ground state.", "Another structure of this formula, one from the Materials Project in space group P-1, lies 36 meV per atom below the crystal.", "In its magnetic order, a distortion strains the crystal by up to 0.5% and shifts atoms by up to 0.03 Å, which is averaged out in the structure that is given.", "A U works against bonds between atoms of Mo or W, and favours moments in their place. In this crystal, atoms of Mo or W have moments, and their polyhedra share edges or faces. Not all such neighbours really bond. But if these do, their moments, their couplings and the gap may be false, and a form with shorter bonds may be more stable. An oxide may also seem much more stable than it is: of 36 with such moments, the U lowered the energy above the hull in 28, and by over 100 meV per atom in 11."]}, "run_times": {"this_property": ["HSE06 single point (52 atoms, 12 k-points, spin-polarised): 18 min on 16 vCPUs (AMD EPYC).", "HSE06 DFPT permittivity and Born charges with their ground state (52 atoms, 12 k-points, further k-points of its own for the field's response, spin-polarised): 11 min on 32 vCPUs (AMD EPYC).", "Together these used 11 vCPU-hours."]}}